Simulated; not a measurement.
{"formula": "Ca8Mg5Fe2Si16O48", "space_group": "C2", "property": "electric field gradients and quadrupole couplings", "method": {"name": "r²SCAN+U (U = 2.5 eV on Fe)", "program": "dft", "known_error": "In our tests on 74 crystals, none a known magnet or with a U, 83 quadrupole couplings lay typically 10% from the measured ones, but small ones can be far off, and in four salts with nearly degenerate d orbitals Fe's Mössbauer splittings were mostly 1.6 to 3 times too large."}, "notes": ["The gradients are for atoms at rest. Vzz is the tensor's principal value of largest size. A coupling is the size of eQVzz/h, for the isotope's tabulated quadrupole moment Q (Stone, IAEA, INDC(NDS)-0833, 2021). A site's number counts its element's sites in the structure's order.", "The gradients are those of the magnetic state, whose order, uneven filling of the orbitals or slight distortion can give a site a gradient or an asymmetry that the structure's symmetry forbids. Where it makes a site's atoms differ, the largest is given. An NQR line leaves out the hyperfine field of that order, which would split it.", "The remaining notes are on the crystal's structure and ground state.", "In our tests on oxides, the gap in r²SCAN with a U missed measured ones by 0.5 eV on average, and was about as often too wide as too narrow.", "r²SCAN+U can choose the wrong magnetic order, or give one to a crystal that really has none."], "caution": "Some of these results are doubtful; see the notes after them.", "structure": {"cell": {"a": 12.213, "b": 8.932, "c": 16.183, "beta": 94.1}, "sites": [["Ca", "2a", 0, 0, 0], ["Ca", "2b", 0, 0.5092, 0.5], ["Ca", "4c", 0.1121, 0.9122, 0.3872], ["Ca", "4c", 0.1278, 0.3995, 0.877], ["Ca", "4c", 0.2471, 1.0005, 0.7447], ["Mg", "2a", 0, 0.6092, 0], ["Mg", "4c", 0.1264, 0.7916, 0.8749], ["Mg", "4c", 0.2448, 0.1047, 0.249], ["Fe", "4c", 0.1175, 0.2891, 0.3797], ["Si", "4c", 0.0125, 0.6046, 0.2734], ["Si", "4c", 0.0178, 0.1101, 0.7732], ["Si", "4c", 0.1113, 0.2951, 0.1024], ["Si", "4c", 0.1182, 0.7889, 0.6042], ["Si", "4c", 0.1365, 0.7922, 0.1481], ["Si", "4c", 0.1444, 0.3007, 0.6499], ["Si", "4c", 0.2366, 0.1072, 0.9771], ["Si", "4c", 0.2385, 0.61, 0.4756], ["O", "4c", 0.0121, 0.1849, 0.137], ["O", "4c", 0.018, 0.6764, 0.6361], ["O", "4c", 0.0294, 0.7866, 0.0848], ["O", "4c", 0.0334, 0.3135, 0.5911], ["O", "4c", 0.0509, 0.4511, 0.0865], ["O", "4c", 0.0684, 0.9502, 0.5976], ["O", "4c", 0.0751, 0.9524, 0.7897], ["O", "4c", 0.0762, 0.4487, 0.2898], ["O", "4c", 0.0877, 0.1188, 0.2925], ["O", "4c", 0.0953, 0.6079, 0.7893], ["O", "4c", 0.1103, 0.7136, 0.2379], ["O", "4c", 0.1162, 0.2223, 0.74], ["O", "4c", 0.1371, 0.717, 0.5105], ["O", "4c", 0.1377, 0.2178, 0.0119], ["O", "4c", 0.1565, 0.6131, 0.9594], ["O", "4c", 0.1603, 0.1237, 0.4573], ["O", "4c", 0.1773, 0.9501, 0.9619], ["O", "4c", 0.1785, 0.4506, 0.46], ["O", "4c", 0.1943, 0.9505, 0.1626], ["O", "4c", 0.2118, 0.451, 0.6646], ["O", "4c", 0.2181, 0.2884, 0.166], ["O", "4c", 0.2289, 0.7769, 0.6649], ["O", "4c", 0.2375, 0.1841, 0.6143], ["O", "4c", 0.2364, 0.6842, 0.1129]], "relaxed_in": "r²SCAN+U (U = 2.5 eV on Fe)", "starting_structure": "a calculated one from the Materials Project"}, "values": {"sites": {"Ca1": {"Vzz_1e21_V_per_m2": 4.34, "asymmetry": 0.71, "isotope": "43Ca", "quadrupole_coupling_size_MHz": 4.28, "highest_NQR_line_MHz": 0.868}, "Ca2": {"Vzz_1e21_V_per_m2": 2.58, "asymmetry": 0.02, "isotope": "43Ca", "quadrupole_coupling_size_MHz": 2.54, "highest_NQR_line_MHz": 0.545}, "Ca3": {"Vzz_1e21_V_per_m2": -4.33, "asymmetry": 0.95, "isotope": "43Ca", "quadrupole_coupling_size_MHz": 4.28, "highest_NQR_line_MHz": 0.828}, "Ca4": {"Vzz_1e21_V_per_m2": 4.07, "asymmetry": 0.58, "isotope": "43Ca", "quadrupole_coupling_size_MHz": 4.01, "highest_NQR_line_MHz": 0.829}, "Ca5": {"Vzz_1e21_V_per_m2": 4.53, "asymmetry": 0.86, "isotope": "43Ca", "quadrupole_coupling_size_MHz": 4.47, "highest_NQR_line_MHz": 0.881}, "Mg1": {"Vzz_1e21_V_per_m2": 0.29, "asymmetry": 0.44, "Vzz_axis": "at 47° to its shortest bond (to O)", "isotope": "25Mg", "quadrupole_coupling_size_MHz": 1.4, "highest_NQR_line_MHz": 0.405}, "Mg2": {"Vzz_1e21_V_per_m2": 0.6, "asymmetry": 0.95, "Vzz_axis": "at 64° to its shortest bond (to O)", "isotope": "25Mg", "quadrupole_coupling_size_MHz": 2.88, "highest_NQR_line_MHz": 0.768}, "Mg3": {"Vzz_1e21_V_per_m2": 0.54, "asymmetry": 0.48, "Vzz_axis": "towards a neighbouring O", "isotope": "25Mg", "quadrupole_coupling_size_MHz": 2.6, "highest_NQR_line_MHz": 0.749}, "Fe": {"Vzz_1e21_V_per_m2": -4.09, "asymmetry": 0.88}, "Si1": {"Vzz_1e21_V_per_m2": -4.15, "asymmetry": 0.29}, "Si2": {"Vzz_1e21_V_per_m2": -4.52, "asymmetry": 0.45}, "Si3": {"Vzz_1e21_V_per_m2": -4.92, "asymmetry": 0.48}, "Si4": {"Vzz_1e21_V_per_m2": -5.0, "asymmetry": 0.62}, "Si5": {"Vzz_1e21_V_per_m2": -4.53, "asymmetry": 0.56}, "Si6": {"Vzz_1e21_V_per_m2": -4.43, "asymmetry": 0.62}, "Si7": {"Vzz_1e21_V_per_m2": -4.69, "asymmetry": 0.52}, "Si8": {"Vzz_1e21_V_per_m2": -4.29, "asymmetry": 0.74}, "O1": {"Vzz_1e21_V_per_m2": 7.84, "asymmetry": 0.21, "isotope": "17O", "quadrupole_coupling_size_MHz": 4.85, "highest_NQR_line_MHz": 1.44}, "O2": {"Vzz_1e21_V_per_m2": 7.78, "asymmetry": 0.27, "isotope": "17O", "quadrupole_coupling_size_MHz": 4.82, "highest_NQR_line_MHz": 1.42}, "O3": {"Vzz_1e21_V_per_m2": 4.88, "asymmetry": 0.19, "isotope": "17O", "quadrupole_coupling_size_MHz": 3.02, "highest_NQR_line_MHz": 0.9}, "O4": {"Vzz_1e21_V_per_m2": 6.3, "asymmetry": 0.59, "isotope": "17O", "quadrupole_coupling_size_MHz": 3.9, "highest_NQR_line_MHz": 1.1}, "O5": {"Vzz_1e21_V_per_m2": 4.96, "asymmetry": 0.02, "isotope": "17O", "quadrupole_coupling_size_MHz": 3.07, "highest_NQR_line_MHz": 0.922}, "O6": {"Vzz_1e21_V_per_m2": 3.09, "asymmetry": 0.29, "isotope": "17O", "quadrupole_coupling_size_MHz": 1.91, "highest_NQR_line_MHz": 0.565}, "O7": {"Vzz_1e21_V_per_m2": 5.29, "asymmetry": 0.18, "isotope": "17O", "quadrupole_coupling_size_MHz": 3.28, "highest_NQR_line_MHz": 0.977}, "O8": {"Vzz_1e21_V_per_m2": 6.53, "asymmetry": 0.15, "isotope": "17O", "quadrupole_coupling_size_MHz": 4.04, "highest_NQR_line_MHz": 1.21}, "O9": {"Vzz_1e21_V_per_m2": 5.15, "asymmetry": 0.55, "isotope": "17O", "quadrupole_coupling_size_MHz": 3.19, "highest_NQR_line_MHz": 0.909}, "O10": {"Vzz_1e21_V_per_m2": 5.08, "asymmetry": 0.34, "isotope": "17O", "quadrupole_coupling_size_MHz": 3.14, "highest_NQR_line_MHz": 0.922}, "O11": {"Vzz_1e21_V_per_m2": 8.1, "asymmetry": 0.12, "isotope": "17O", "quadrupole_coupling_size_MHz": 5.01, "highest_NQR_line_MHz": 1.5}, "O12": {"Vzz_1e21_V_per_m2": 7.88, "asymmetry": 0.2, "isotope": "17O", "quadrupole_coupling_size_MHz": 4.88, "highest_NQR_line_MHz": 1.45}, "O13": {"Vzz_1e21_V_per_m2": 7.39, "asymmetry": 0.28, "isotope": "17O", "quadrupole_coupling_size_MHz": 4.58, "highest_NQR_line_MHz": 1.35}, "O14": {"Vzz_1e21_V_per_m2": 7.84, "asymmetry": 0.2, "isotope": "17O", "quadrupole_coupling_size_MHz": 4.85, "highest_NQR_line_MHz": 1.44}, "O15": {"Vzz_1e21_V_per_m2": 4.88, "asymmetry": 0.22, "isotope": "17O", "quadrupole_coupling_size_MHz": 3.02, "highest_NQR_line_MHz": 0.897}, "O16": {"Vzz_1e21_V_per_m2": 6.63, "asymmetry": 0.6, "isotope": "17O", "quadrupole_coupling_size_MHz": 4.1, "highest_NQR_line_MHz": 1.16}, "O17": {"Vzz_1e21_V_per_m2": 4.96, "asymmetry": 0.09, "isotope": "17O", "quadrupole_coupling_size_MHz": 3.07, "highest_NQR_line_MHz": 0.92}, "O18": {"Vzz_1e21_V_per_m2": 6.75, "asymmetry": 0.02, "isotope": "17O", "quadrupole_coupling_size_MHz": 4.18, "highest_NQR_line_MHz": 1.25}, "O19": {"Vzz_1e21_V_per_m2": 4.92, "asymmetry": 0.1, "isotope": "17O", "quadrupole_coupling_size_MHz": 3.05, "highest_NQR_line_MHz": 0.913}, "O20": {"Vzz_1e21_V_per_m2": 4.72, "asymmetry": 0.19, "isotope": "17O", "quadrupole_coupling_size_MHz": 2.92, "highest_NQR_line_MHz": 0.871}, "O21": {"Vzz_1e21_V_per_m2": 4.96, "asymmetry": 0.25, "isotope": "17O", "quadrupole_coupling_size_MHz": 3.07, "highest_NQR_line_MHz": 0.91}, "O22": {"Vzz_1e21_V_per_m2": 5.17, "asymmetry": 0.56, "isotope": "17O", "quadrupole_coupling_size_MHz": 3.2, "highest_NQR_line_MHz": 0.911}, "O23": {"Vzz_1e21_V_per_m2": 7.77, "asymmetry": 0.38, "isotope": "17O", "quadrupole_coupling_size_MHz": 4.81, "highest_NQR_line_MHz": 1.41}, "O24": {"Vzz_1e21_V_per_m2": 7.9, "asymmetry": 0.18, "isotope": "17O", "quadrupole_coupling_size_MHz": 4.89, "highest_NQR_line_MHz": 1.46}}}, "ground_state": {"method": "r²SCAN+U", "program": "dft", "energy_above_hull_meV_per_atom": 23, "magnetic_order": "antiferromagnetic"}, "notes_on_the_results": {"notes": ["Where the asymmetry is near 1, Vzz's sign and axis say little."]}, "run_times": {"this_property": ["r²SCAN+U single point with electric field gradients (158 atoms, 24 k-points, spin-polarised): 13 min on 16 vCPUs (AMD EPYC)."]}}